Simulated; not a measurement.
{"formula": "Sr2NdBiO6", "space_group": "P2_1/c", "property": "band gap", "method": {"name": "HSE06, without phonons or spin–orbit coupling, but for the values that name the coupling", "program": "our DFT code", "known_error": "In our tests on six semiconductors with 4f electrons in the core, HSE06's gap was narrower than the measured one, mostly an edge of absorption, by 0.35 eV on average and by up to 0.6."}, "notes": ["Real 4f levels can lie within the gap, and absorb light below it.", "Coordinates of k are in the reciprocal axes of the conventional cell.", "The remaining notes are on the crystal's structure and ground state.", "Nd is calculated as trivalent, with its 4f electrons held in the core, so their moment and levels are left out. Its PAW file is pslibrary's, regenerated with an added f projector that was set by agreement with VASP.", "The ground state's values with spin–orbit coupling are our DFT code's without it, plus the changes that VASP finds in r²SCAN, since our DFT code can't add it with our PAW files that hold 4f electrons in the core."], "caution": "The crystal's structure or ground state is in some doubt; see the notes after the results.", "values": {"band_gap_eV": 3.59, "gap_type": "indirect", "valence_top_at": "zone-boundary point k = (0, 0.5, 0.5)", "conduction_bottom_at": "Γ", "least_direct_gap_eV": 3.89, "least_direct_gap_at": "Γ", "band_gap_with_spin_orbit_eV": 3.58, "least_direct_gap_with_spin_orbit_eV": 3.91}, "structure": {"cell": {"a": 5.962, "b": 6.133, "c": 10.38, "beta": 124.77}, "sites": [["Sr", "4e", 0.263, 0.048, 0.7495], ["Nd", "2a", 0, 0, 0], ["Bi", "2d", 0.5, 0, 0.5], ["O", "4e", 0.1618, 0.0416, 0.2649], ["O", "4e", 0.2677, 0.6911, 0.0518], ["O", "4e", 0.3722, 0.217, 0.0583]], "relaxed_in": "r²SCAN", "starting_structure": "a measured one from the Crystallography Open Database"}, "ground_state": {"method": "r²SCAN", "program": "our DFT code", "energy_above_hull_meV_per_atom": 0, "band_gap_eV": 2.57, "band_gap_with_spin_orbit_eV": 2.56, "magnetic_order_without_4f_moments": "none"}, "notes_on_the_results": {"notes": ["The gap with spin–orbit coupling is HSE06's, less the 0.01 eV that the coupling takes from the gap in VASP's r²SCAN on this structure. That is only an estimate. The least direct gap with it is estimated in the same way. The coupling can't be added in our DFT code, since our PAW files with 4f electrons in the core are only scalar-relativistic.", "The remaining notes are on the crystal's structure and ground state.", "Learned potentials relaxed some other structures of this formula and put them higher, and DFT didn't calculate them, so one may still be lower."]}, "run_times": {"this_property": ["Our DFT code, HSE06 single point with band energies (20 atoms, 36 k-points, bands at 9 k-points): 4.5 min on 16 vCPUs (AMD EPYC)."]}}